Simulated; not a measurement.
{"formula": "Na2BaMn(PO4)2", "space_group": "P-3m1", "property": "lattice thermal conductivity", "of": {"temperature_K": 300}, "method": {"name": "harmonic phonons by finite displacements in r²SCAN+U", "program": "Our DFT code for the forces and phonopy 4.13 for the interpolation, with our own scripts for the force constants and sums", "known_error": "In our tests of r²SCAN, 11 of 136 crystals with a measured structure had an imaginary mode, and in 7 crystals whose lowest mode was at 20i to 73i cm⁻¹, VASP's lay within 9 cm⁻¹ of it."}, "notes": ["Its magnetic state has less symmetry than its space group, as has any distortion that comes with it, which can split modes, and where it makes two kinds of one named point, the softer is listed.", "The remaining notes are on the crystal's structure and ground state.", "In our tests on oxides of divalent Mn or Ni, the gap in r²SCAN with a U was mostly too narrow, by up to 1.8 eV.", "r²SCAN+U can choose the wrong magnetic order, or give one to a crystal that really has none."], "caution": "Some of these results are doubtful; see the notes after them.", "values": {"conductivity_W_per_m_K": null}, "structure": {"cell": {"a": 5.415, "c": 7.047}, "sites": [["Na", "2d", "1/3", "2/3", 0.3164], ["Ba", "1a", 0, 0, 0], ["Mn", "1b", 0, 0, 0.5], ["P", "2d", "1/3", "2/3", 0.7681], ["O", "2d", "1/3", "2/3", 0.9846], ["O", "6i", 0.1794, 0.8206, 0.6898]], "relaxed_in": "r²SCAN+U (U = 1.7 eV on Mn)", "starting_structure": "a calculated one from the Open Quantum Materials Database"}, "ground_state": {"method": "r²SCAN+U", "program": "our DFT code", "energy_above_hull_meV_per_atom": 2, "magnetic_order": "antiferromagnetic"}, "notes_on_the_results": {"notes": ["No conductivity was calculated, since the Boltzmann equation needs every phonon to be real.", "There are imaginary modes at 6 of the 6 wavevectors that were calculated. The lowest calculated mode is 126i cm⁻¹ at Γ. It has 100% of its kinetic energy on O, and moves the atoms mostly perpendicular to c. O moves furthest. So the crystal would distort at 0 K, unless zero-point motion prevents it. Heat can make such a structure stable, which harmonic phonons can't show."]}, "run_times": {"this_property": ["Our DFT code, r²SCAN+U single point, 117 runs (spin-polarised): from 10 s (28 atoms, 32 k-points) to 34 s (56 atoms, 16 k-points) on 16 vCPUs (AMD EPYC), summing to 40 min.", "Our DFT code, PBEsol+U single point (28 atoms, 32 k-points, spin-polarised): 25 s on 4 vCPUs (AMD EPYC).", "Our DFT code, PBEsol+U single point (28 atoms, 120 k-points, spin-polarised): 16 s on 16 vCPUs (AMD EPYC).", "Our DFT code, PBEsol+U relaxation (28 atoms, 32 k-points, spin-polarised, 7 steps): 16 s on 16 vCPUs (AMD EPYC).", "Our DFT code, PBEsol+U single point with band energies, 2 runs (28 atoms, 120 k-points, spin-polarised): 20 s (bands at 10 k-points) and 40 s (bands at 75 k-points) on 16 vCPUs (AMD EPYC).", "Our DFT code, PBEsol+U DFPT permittivity and Born charges with their ground state (28 atoms, 32 k-points, further k-points of its own for the field's response, spin-polarised): 38 s on 16 vCPUs (AMD EPYC).", "phonopy, phonon spectrum and thermal properties from given force constants (14 atoms): 18 s on 4 vCPUs (Intel Xeon).", "phonopy, phonon density of states from given force constants (14 atoms): 8 s on 4 vCPUs (Intel Xeon).", "Together these used 11 vCPU-hours."]}}